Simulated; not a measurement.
{"formula": "HfFeGe", "space_group": "I4/mmm", "property": "electric field gradients and quadrupole couplings", "method": {"name": "r²SCAN", "program": "dft", "known_error": "In our tests on 74 crystals, none a known magnet or with a U, 83 quadrupole couplings lay typically 10% from the measured ones, but small ones can be far off, and in four salts with nearly degenerate d orbitals Fe's Mössbauer splittings were mostly 1.6 to 3 times too large."}, "notes": ["The gradients are for atoms at rest. Vzz is the tensor's principal value of largest size. A coupling is the size of eQVzz/h, for the isotope's tabulated quadrupole moment Q (Stone, IAEA, INDC(NDS)-0833, 2021).", "Spin–orbit coupling is left out, which can move the gradients at and beside Hf. In our tests it moved some heavy elements' by next to nothing, and Bi's in Bi₂Se₃ by over half.", "The gradients are those of the magnetic state, whose order, uneven filling of the orbitals or slight distortion can give a site a gradient or an asymmetry that the structure's symmetry forbids. Where it makes a site's atoms differ, the largest is given. An NQR line leaves out the hyperfine field of that order, which would split it.", "The remaining notes are on the crystal's structure and ground state.", "r²SCAN puts the magnetic metals Cr, Fe and Co too low in energy beside many of their compounds, so one that has been made can seem unstable, most of all where that element is among its competing phases.", "r²SCAN can give a metal moments that are too large, or that the real one lacks, and can choose the wrong order."], "caution": "Some of these results are doubtful; see the notes after them.", "structure": {"cell": {"a": 3.734, "c": 13.752}, "sites": [["Hf", "4e", 0, 0, 0.1716], ["Fe", "4c", 0, 0.5, 0], ["Ge", "4e", 0, 0, 0.3737]], "relaxed_in": "r²SCAN", "starting_structure": "a calculated one from the Alexandria database"}, "values": {"sites": {"Hf": {"Vzz_1e21_V_per_m2": -6.28, "asymmetry": 0.0, "isotope": "177Hf", "quadrupole_coupling_size_MHz": 512, "highest_NQR_line_MHz": 110}, "Fe": {"Vzz_1e21_V_per_m2": -1.86, "asymmetry": 0.26}, "Ge": {"Vzz_1e21_V_per_m2": 2.85, "asymmetry": 0.0, "Vzz_axis": "along c (towards a neighbouring Hf)", "isotope": "73Ge", "quadrupole_coupling_size_MHz": 13.5, "highest_NQR_line_MHz": 2.25}}}, "ground_state": {"method": "r²SCAN", "program": "dft", "energy_above_hull_meV_per_atom": 9, "magnetic_order": "ferromagnetic"}, "notes_on_the_results": {"notes": ["By Löwdin's projections, Ge's p orbital along the axis of Vzz holds 1.12 electrons, and the two across it 1.12 each on average. These counts move charge from anions to cations, so they compare only between sites with like neighbours, and to about 0.03 electron. In our tests an imbalance of under 0.2 electron followed the gradient poorly.", "At Hf and Fe, a coarser mesh of k-points may change the gradient by up to a quarter, or by 0.04 × 10²¹ V/m² where it is small.", "The remaining notes are on the crystal's structure and ground state.", "The crystal lies 9 meV per atom above another structure of this formula, one from our own calculations in space group Pnma."]}, "run_times": {"this_property": ["r²SCAN single point with electric field gradients, 2 runs (6 atoms, spin-polarised): 37 s (1,944 k-points) and 69 s (4,096 k-points) on 16 vCPUs (Intel Xeon).", "r²SCAN single point (6 atoms, 1,024 k-points, spin-polarised): 83 s on 4 vCPUs (Intel Xeon).", "Together these used 34 vCPU-minutes."]}}